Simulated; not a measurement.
{"material": "amorphous Al₅₂Si₃₇Zr₁₁ oxide", "family": "amorphous high-κ oxides", "design": {"base": "Al", "second": "Zr", "second_percent": 11, "third": "Si", "third_percent": 37, "fourth": null, "fourth_percent": 0, "nitrogen": 0}, "nominal_atomic_percent": {"Al": 18.98, "O": 63.5, "Si": 13.5, "Zr": 4.01}, "method": "One cell of this glass, which learned potentials quenched from the melt and DFT then relaxed. One cell's values scatter about the glass's. Springs kept the hot anions from pairing. So fast a quench leaves more disorder than a real glass has, and the composition may really crystallise or unmix. VASP then calculated the cells in r²SCAN+rVV10 at one k-point, without spin. A cell counts as relaxed if no force is over 0.15 eV/Å. A learned potential proposes how the ions follow a strain or a field, and directions in which it slides are pinned. That can leave one cell's modulus a fifth too high. The moduli are Voigt's averages, an upper bound. Neighbours are counted within 1.32 times the cation's usual distance to its three nearest anions, and their means are over the cations. The mean bond length averages each kind of bond's median. The formation energy is from the elements' crystals and molecules, whose runs had their own cutoff and k-meshes, with no correction. The electrons' responses are plain r²SCAN's. The spectrum is of independent electrons on a finer mesh, with the empty bands raised by HSE06's shift. Tauc's line is fitted where α is 30,000 to 200,000 per cm, and no gap is given where it ends well below the cells' lowest transitions. The index is at 633 nm, from ε∞ in a finite field, with that spectrum's dispersion.", "check_against_measurements": {"summary": "Against measurements on dense films and bulk glasses of oxides and oxynitrides, this method's mean error, and its root-mean-square error in a change, were: density 1% low and 5% (45 cases); Young's modulus 18% low and 21% (29 cases); index 1% high and 3% (34 cases); dielectric constant κ 3% low and 37% (76 cases); Tauc gap 13% low and 23% (31 cases, and 1 with no value). Over amorphous materials of all sorts, they were 1% high and 2% for 50 bond lengths, and 1% high and 13% for 53 coordination numbers. No formation energy or thermal conductivity was compared.", "properties": {"density": {"bar": "met", "least_change_taken_as_resolved": "12%"}, "Young's modulus": {"bar": "missed, with an error in a change of 21% (23% among films), against a bar of 11% and 64% for predicting no change", "least_change_taken_as_resolved": "26%"}, "refractive index": {"bar": "missed, with an error in a change of 4.1% among films, against a bar of 3.5% and 19% for predicting no change", "least_change_taken_as_resolved": "7%"}, "dielectric constant κ": {"bar": "missed, with an error in a change of 37% (45% among films), against a bar of 15% and 90% for predicting no change", "least_change_taken_as_resolved": "57%"}, "Tauc gap": {"bar": "missed, with an error in a change of 23%, against a bar of 9% and 39% for predicting no change", "least_change_taken_as_resolved": "26%"}, "mean bond length": {"bar": "missed, with an error in a change of 2.7% among films, against a bar of 2% and 22% for predicting no change", "least_change_taken_as_resolved": "4%"}, "mean coordination number": {"bar": "missed, with an error in a change of 13% (15% among films), against a bar of 10% and 69% for predicting no change", "least_change_taken_as_resolved": "17%"}}}, "atoms_in_the_cell": {"Al": 18, "O": 61, "Si": 13, "Zr": 4}, "density_g_per_cm3": 3.042, "youngs_modulus_gpa": 107.272, "mean_coordination": 4.543, "mean_bond_length_angstrom": 1.786, "formation_energy_ev_per_atom": -3.135, "bulk_modulus_gpa": 66.273, "shear_modulus_gpa": 43.598, "failures": [], "structure_from_the_learned_potential": {"cubic_cell_side_angstrom": 10.636, "positions_angstrom": {"Al": [[10.331, 1.631, 5.857], [10.427, 0.621, 8.373], [2.049, 0.38, 3.441], [6.02, 7.093, 0.043], [2.691, 2.151, 1.553], [3.929, 2.371, 9.443], [5.474, 0.384, 7.679], [4.712, 6.704, 5.128], [8.975, 3.518, 7.141], [3.061, 7.603, 0.016], [8.639, 8.454, 4.635], [3.958, 3.224, 6.965], [6.372, 4.229, 9.033], [2.607, 8.297, 3.397], [1.964, 0.12, 0.021], [1.213, 4.534, 5.691], [2.27, 7.116, 6.466], [5.526, 3.902, 1.115]], "O": [[8.718, 1.067, 4.754], [2.674, 3.559, 5.845], [1.802, 5.558, 7.258], [5.407, 5.692, 1.171], [5.031, 3.286, 5.283], [6.114, 5.745, 5.686], [7.987, 4.192, 8.475], [1.385, 8.486, 6.939], [4.58, 5.528, 3.569], [6.61, 0.617, 6.395], [7.494, 9.063, 10.338], [9.955, 8.646, 0.608], [5.816, 10.52, 1.101], [4.097, 3.347, 1.903], [2.927, 1.885, 3.407], [9.412, 5.288, 6.951], [0.981, 0.933, 9.517], [3.049, 3.732, 8.589], [1.648, 4.649, 3.819], [5.221, 7.8, 3.823], [4.528, 9.576, 7.65], [9.195, 2.137, 2.43], [10.542, 5.279, 1.218], [9.53, 3.127, 0.096], [5.95, 7.902, 1.619], [1.613, 0.589, 1.729], [7.282, 9.513, 4.402], [2.909, 7.16, 4.788], [9.771, 10.174, 2.69], [9.205, 7.706, 3.087], [6.63, 5.914, 9.546], [9.266, 5.186, 4.055], [0.963, 7.965, 2.614], [6.494, 7.81, 7.72], [6.104, 0.881, 3.756], [0.44, 1.26, 4.177], [4.277, 1.708, 7.813], [2.298, 9.09, 10.546], [8.078, 0.979, 0.376], [6.24, 0.557, 9.209], [8.449, 7.136, 5.766], [7.66, 3.515, 5.917], [0.658, 0.36, 6.702], [4.675, 7.762, 9.666], [5.486, 4.099, 7.498], [2.556, 6.168, 9.791], [1.499, 3.286, 0.991], [7.149, 3.36, 1.319], [3.538, 9.811, 3.036], [9.934, 9.291, 5.378], [9.499, 9.884, 8.839], [3.344, 1.366, 0.062], [9.445, 1.821, 7.476], [9.087, 7.324, 9.177], [5.283, 3.363, 10.071], [0.626, 4.435, 9.377], [4.075, 7.111, 6.947], [3.42, 7.293, 1.882], [1.741, 9.648, 4.581], [10.554, 3.374, 5.952], [0.451, 6.271, 5.302]], "Si": [[4.936, 8.088, 8.002], [0.772, 9.544, 5.922], [10.159, 8.688, 2.191], [9.484, 5.923, 5.474], [2.025, 5.02, 8.821], [0.261, 3.977, 0.273], [8.417, 2.429, 1.029], [6.875, 10.623, 10.538], [9.695, 0.984, 3.377], [6.226, 4.168, 5.971], [4.933, 6.757, 2.436], [9.074, 8.782, 9.876], [7.134, 0.465, 4.919]], "Zr": [[0.203, 5.868, 3.028], [7.928, 6.418, 7.947], [5.542, 9.752, 2.874], [3.536, 3.73, 3.877]]}}, "structure_relaxed_by_dft": {"cubic_cell_side_angstrom": 10.616, "positions_angstrom": {"Al": [[10.305, 1.629, 5.852], [10.399, 0.627, 8.365], [2.053, 0.373, 3.439], [6.074, 7.147, 0.049], [2.682, 2.152, 1.555], [3.916, 2.379, 9.434], [5.454, 0.382, 7.666], [4.71, 6.693, 5.13], [8.96, 3.511, 7.144], [3.073, 7.589, 0.024], [8.613, 8.435, 4.618], [3.957, 3.219, 6.952], [6.35, 4.252, 9.024], [2.599, 8.27, 3.394], [1.959, 0.119, 0.026], [1.212, 4.525, 5.665], [2.263, 7.101, 6.46], [5.521, 3.915, 1.116]], "O": [[8.712, 1.068, 4.753], [2.682, 3.575, 5.831], [1.79, 5.549, 7.238], [5.435, 5.705, 1.172], [5.029, 3.267, 5.28], [6.112, 5.735, 5.677], [7.964, 4.187, 8.466], [1.377, 8.465, 6.947], [4.592, 5.521, 3.567], [6.577, 0.622, 6.374], [7.459, 8.987, 10.323], [9.932, 8.635, 0.604], [5.777, 10.489, 1.089], [4.078, 3.362, 1.887], [2.928, 1.883, 3.399], [9.392, 5.274, 6.934], [0.977, 0.938, 9.505], [3.043, 3.73, 8.573], [1.638, 4.63, 3.798], [5.206, 7.804, 3.836], [4.5, 9.558, 7.626], [9.187, 2.14, 2.427], [10.492, 5.263, 1.188], [9.508, 3.085, 0.073], [5.969, 7.912, 1.645], [1.595, 0.586, 1.73], [7.269, 9.508, 4.391], [2.902, 7.135, 4.787], [9.733, 10.152, 2.692], [9.181, 7.684, 3.075], [6.633, 5.933, 9.534], [9.234, 5.161, 4.032], [0.962, 7.947, 2.604], [6.49, 7.816, 7.694], [6.113, 0.907, 3.722], [0.452, 1.257, 4.179], [4.27, 1.708, 7.811], [2.299, 9.072, 10.526], [8.068, 0.929, 0.401], [6.251, 0.523, 9.181], [8.415, 7.114, 5.739], [7.655, 3.495, 5.908], [0.642, 0.354, 6.701], [4.683, 7.761, 9.659], [5.477, 4.104, 7.486], [2.557, 6.156, 9.776], [1.496, 3.283, 0.969], [7.133, 3.331, 1.31], [3.517, 9.792, 3.036], [9.906, 9.254, 5.376], [9.446, 9.886, 8.829], [3.341, 1.359, 0.07], [9.424, 1.822, 7.474], [9.114, 7.302, 9.137], [5.266, 3.376, 10.054], [0.609, 4.425, 9.338], [4.067, 7.088, 6.947], [3.425, 7.284, 1.879], [1.729, 9.622, 4.58], [10.536, 3.368, 5.939], [0.441, 6.259, 5.28]], "Si": [[4.93, 8.074, 7.994], [0.762, 9.518, 5.922], [10.14, 8.672, 2.185], [9.454, 5.904, 5.453], [2.017, 5.014, 8.799], [0.245, 3.958, 0.251], [8.4, 2.398, 1.023], [6.856, 10.574, 10.524], [9.691, 0.987, 3.373], [6.225, 4.157, 5.961], [4.947, 6.755, 2.438], [9.06, 8.75, 9.847], [7.124, 0.481, 4.905]], "Zr": [[0.189, 5.843, 3.002], [7.917, 6.409, 7.926], [5.523, 9.744, 2.877], [3.542, 3.733, 3.868]]}}, "run_times": ["melt and quench on the learned potential PET-MAD-S 1.6 (with VASP's single points, to correct its pressure), 6 runs (96 to 104 atoms): 5,818 to 6,575 s each on 4 vCPUs (AMD EPYC).", "r²SCAN+rVV10 relaxation in VASP, 6 runs (96 to 104 atoms): 252 to 437 s each on 16 vCPUs (AMD EPYC, Intel Xeon).", "r²SCAN response to a field in VASP, 4 runs (96 to 104 atoms): 1,052 to 1,850 s each on 16 vCPUs (AMD EPYC).", "r²SCAN+rVV10 force constants in VASP, 4 runs (96 to 104 atoms): 416 to 2,084 s each on 16 vCPUs (AMD EPYC).", "r²SCAN+rVV10 elastic constants in VASP, 6 runs (96 to 104 atoms): 586 to 3,967 s each on 16 vCPUs (AMD EPYC).", "HSE06 levels in VASP, 4 runs (96 to 104 atoms): 127 to 161 s each on 16 vCPUs (AMD EPYC).", "r²SCAN optical spectrum in VASP, 4 runs (96 to 104 atoms): 405 to 668 s each on 16 vCPUs (AMD EPYC)."]}